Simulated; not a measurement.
{"formula": "Ti4Cu2O", "space_group": "Fd-3m", "property": "a calculation that gave no result", "of": {"calculation": "the phonons' Boltzmann equation", "settings": {"functional": "r2SCAN", "temperature": 300, "grain": 100}}, "method": {"name": "the phonons' Boltzmann equation, for the crystal as relaxed in r²SCAN", "program": "dft"}, "notes": ["The remaining notes are on the crystal's structure and ground state.", "r²SCAN can give a metal moments that are too large, or that the real one lacks, and can choose the wrong order."], "caution": "The crystal's structure or ground state is in some doubt; see the notes after the results.", "structure": {"origin_choice": 2, "cell": {"a": 11.39}, "sites": [["Ti", "16c", 0, 0, 0], ["Ti", "48f", 0.4417, 0.125, 0.125], ["Cu", "32e", 0.2089, 0.2089, 0.2089], ["O", "16d", 0.5, 0.5, 0.5]], "relaxed_in": "r²SCAN", "starting_structure": "a measured one from the Crystallography Open Database"}, "ground_state": {"method": "r²SCAN", "program": "dft", "energy_above_hull_meV_per_atom": 0, "magnetic_order": "ferromagnetic", "kind_of_order_is_decided_in_this_method": false}, "notes_on_the_results": {"notes": ["The conductivity isn't settled, since in 1 of the first 2 pairs of displaced supercells the electrons settled with other magnetic moments than the crystal's at rest. The supercells have other k-points and another smearing than the ground state, which can change a metal's moments too.", "The remaining notes are on the crystal's structure and ground state.", "The magnetic order is undecided, since the lowest states are too close to rank with confidence."]}, "run_times": {"this_calculation": ["Drawing of randomly displaced supercells: 2 s on 4 vCPUs (AMD EPYC).", "r²SCAN single point, 4 runs (spin-polarised): from 3.2 min (84 atoms, 18 k-points) to 46 min (140 atoms, 12 k-points) on 16 vCPUs (AMD EPYC), summing to 67 min.", "Together these used 18 vCPU-hours."]}}